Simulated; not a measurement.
{"formula": "Ba2LaRh4Sb3", "space_group": "P-4m2", "property": "relaxed structure and formation energy", "method": {"name": "r²SCAN", "program": "dft", "known_error": "On compounds other than oxides and halides in our tests, it missed measured formation enthalpies by 0.06 eV per atom and volumes by 1.6% on average. Its competing phases and elements may have used any of our builds. Put on one zero, their energies agreed within 0.13 meV per atom in nine of ten, but about one magnetic run in fifty ended in another state."}, "notes": ["A learned potential took the relaxation's first steps, and DFT finished it. No distortion of lower symmetry was looked for, except any that an order of spins or orbitals brings, so the crystal may be unstable against one.", "The values with spin–orbit coupling rest on a further run, with no atom moved and the spins started along c. All the others leave it out.", "The hull is built from a list of measured and predicted phases of these elements, in the same method. Most of those were relaxed by a learned potential and then loosely by DFT, which in a few left the potential's cell as it was.", "In our tests the cohesive energies of 22 transition metals missed by 0.4 eV per atom on average, and a compound carries its elements' errors in proportion.", "The states at the Fermi level are averaged over about 0.1 eV.", "A label such as Rh1 counts that element's sites, in the structure's order.", "Our list of phases has no other structure of this formula, so none was compared.", "The magnetic orders were compared without spin–orbit coupling, which is strong on Rh, and can change which is lowest."], "caution": "Some of these results are doubtful; see the notes after them.", "values": {"formation_energy_eV_per_atom": -0.847, "energy_above_hull_meV_per_atom": 54, "cohesive_energy_eV_per_atom": 4.59, "band_gap_eV": 0.0, "states_at_fermi_level_per_eV_per_atom": 0.56, "unenhanced_sommerfeld_coefficient_mJ_per_K2_per_mol_of_atoms": 1.31, "density_g_per_cm3": 8.19, "volume_Å3_per_atom": 24.14, "magnetic_order": "ferromagnetic", "kind_of_order_is_decided_in_this_method": false, "net_moment_μB_per_formula_unit": 0.64, "formation_energy_with_spin_orbit_eV_per_atom": -0.844, "band_gap_with_spin_orbit_eV": 0.0, "states_at_fermi_level_with_spin_orbit_per_eV_per_atom": 0.56, "dimensions_of_bonding": 3, "is_polar": false, "nearest_neighbours_Å": {"Rh–Sb": 2.67, "La–Rh": 2.79, "Ba–Rh": 3.5}, "neighbours": {"Ba": "8 Rh (4 at 3.50 and 4 at 3.59 Å), 6 Sb (4 at 3.54 and 2 at 3.74 Å) and 2 La at 3.74 Å [1 more Sb at 3.94 Å]", "La": "4 Rh at 2.79 Å, 4 Sb at 3.31 Å and 4 Ba at 3.74 Å [distorted cuboctahedron]", "Rh1 and Rh2": "4 Sb at 2.69 Å, 4 Rh at 3.31 Å and 4 Ba at 3.50 Å", "Rh3": "3 Sb (1 at 2.67 and 2 at 2.79 Å), 2 La at 2.79 Å and 4 Ba at 3.59 Å", "Sb1": "4 Rh at 2.79 Å, 4 La at 3.31 Å and 4 Ba at 3.74 Å [distorted cuboctahedron]", "Sb2": "5 Rh (1 at 2.67 and 4 at 2.69 Å) and 4 Ba at 3.54 Å [1 more Ba at 3.94 Å]"}, "lowest_mixture_of_other_formulas": [{"formula": "BaRhSb", "space_group": "P2_1/c", "share_of_atoms": 0.433, "formation_energy_eV_per_atom": -0.921, "structure_is_by_analogy": true}, {"formula": "LaRh3Sb2", "space_group": "C2/m", "share_of_atoms": 0.333, "formation_energy_eV_per_atom": -0.821, "structure_is_from": "Alexandria"}, {"formula": "LaRh2", "space_group": "Fd-3m", "share_of_atoms": 0.133, "formation_energy_eV_per_atom": -0.731, "structure_is_from": "the Materials Project"}, {"formula": "Ba5Sb4", "space_group": "Cmce", "share_of_atoms": 0.1, "formation_energy_eV_per_atom": -1.313, "structure_is_from": "the Materials Project"}], "energy_above_that_mixture_meV_per_atom": 54}, "structure": {"cell": {"a": 4.675, "c": 11.048}, "sites": [["Ba", "2g", 0, 0.5, 0.264], ["La", "1a", 0, 0, 0], ["Rh", "1c", 0.5, 0.5, 0.5], ["Rh", "1d", 0, 0, 0.5], ["Rh", "2g", 0, 0.5, 0.8621], ["Sb", "1b", 0.5, 0.5, 0], ["Sb", "2g", 0, 0.5, 0.6206]], "relaxed_in": "r²SCAN", "before_relaxation": {"source": "a calculated one from the Alexandria database", "space_group": "P-4m2", "cell": {"a": 4.699, "c": 11.135}, "sites": [["Ba", "2g", 0, 0.5, 0.2647], ["La", "1a", 0, 0, 0], ["Rh", "1c", 0.5, 0.5, 0.5], ["Rh", "1d", 0, 0, 0.5], ["Rh", "2g", 0, 0.5, 0.8615], ["Sb", "1b", 0.5, 0.5, 0], ["Sb", "2g", 0, 0.5, 0.6198]]}}, "notes_on_the_results": {"notes": ["Another state ties with parallel spins, which are shown by convention.", "The formation energy is relative to bcc Ba, double hcp La, fcc Rh and rhombohedral Sb.", "The magnetic order is undecided, since the lowest states are too close to rank with confidence. DFT often gives a metal weak moments that the real one lacks, so this one's may not be real."]}, "run_times": {"relaxation_and_ground_state": ["The learned potential PET-MAD, first guess at the structure, which DFT may not use (10 atoms): 12 s on 4 vCPUs (AMD EPYC).", "r²SCAN single point, 9 runs: from 13 s (10 atoms, 128 k-points, light settings) to 81 s (20 atoms, 64 k-points, spin-polarised, light settings) on 4 vCPUs (AMD EPYC), summing to 5.0 min.", "r²SCAN single point, 7 runs (spin-polarised): from 20 s (10 atoms, 384 k-points) to 38 s (20 atoms, 256 k-points) on 16 vCPUs (AMD EPYC), summing to 3.1 min.", "r²SCAN relaxation, 2 runs (10 atoms, 192 k-points): 13 s (5 steps) and 17 s (spin-polarised, 4 steps) on 16 vCPUs (AMD EPYC).", "r²SCAN single point (10 atoms, 128 k-points, spin-polarised, light settings): 2.0 min on 4 vCPUs (AMD EPYC).", "r²SCAN single point, 4 runs (20 atoms, 64 k-points, spin-polarised, light settings): 69 s to 3.5 min each on 16 vCPUs (AMD EPYC), summing to 8.8 min.", "r²SCAN single point with band energies (10 atoms, 512 k-points, bands at 93 k-points, spin-polarised): 36 s on 16 vCPUs (AMD EPYC).", "r²SCAN single point with density of states (10 atoms, 72 k-points, 576-point k-mesh for the density of states, spin-polarised): 22 s on 16 vCPUs (AMD EPYC).", "r²SCAN+SOC single point with density of states (10 atoms, 72 k-points, 576-point k-mesh for the density of states): 48 s on 16 vCPUs (AMD EPYC).", "Together these used 4.3 vCPU-hours."]}}